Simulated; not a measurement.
{"formula": "Ag6RhF12", "space_group": "R-3", "property": "Bader charges", "method": {"name": "r²SCAN, with Bader's analysis of the density", "program": "our DFT code", "known_error": "In our tests on over 100 crystals, our DFT code's and VASP's mean charges of an element differed by 0.01 e in the median, and by about 0.3 e at most, in perchlorates, where our DFT code's match a calculation with all the electrons."}, "notes": ["A Bader charge is not an oxidation state: in a salt it's usually smaller, and in an alloy it also counts how the atoms share the space.", "Our own script averages the atoms' charges, and gives any maximum of the density on a bond between two like atoms of a non-metal or metalloid to those atoms.", "Electrons between the atoms, as in an electride, count as an atom's unless the density has a maximum there.", "The remaining notes are on the crystal's structure and ground state.", "Without a U, r²SCAN can turn an insulating oxide or halide with moments into a metal.", "r²SCAN can give a metal moments that are too large, or that the real one lacks, and can choose the wrong order."], "caution": "The crystal's structure or ground state is in some doubt; see the notes after the results.", "values": {"mean_charges_e": {"Ag": 1.03, "Rh": 1.81, "F": -0.67}, "mean_basin_volumes_Å3": {"Ag": 17.5, "Rh": 11.5, "F": 13.3}}, "structure": {"cell": {"a": 9.972, "c": 9.629}, "sites": [["Ag", "18f", 0.0417, 0.253, 0.6531], ["Rh", "3a", 0, 0, 0], ["F", "18f", 0.0196, 0.2263, 0.3952], ["F", "18f", 0.048, 0.1842, 0.8917]], "relaxed_in": "r²SCAN", "starting_structure": "a calculated one from the Alexandria database"}, "ground_state": {"method": "r²SCAN", "program": "our DFT code", "energy_above_hull_meV_per_atom": 0, "magnetic_order": "ferromagnetic", "kind_of_order_is_decided_in_this_method": false}, "notes_on_the_results": {"notes": ["The remaining notes are on the crystal's structure and ground state.", "The magnetic order is undecided, since the lowest states are too close to rank with confidence.", "The Rh ions lie on a symmetry axis and, by a rough count from the net moment, may have their d level partly filled, and no run started from a Jahn–Teller distortion that alternates from ion to ion. So r²SCAN could have missed a gap that needs such a distortion, or an order of the orbitals or charges."]}, "run_times": {"this_property": ["Our DFT code, r²SCAN single point with Bader charges (19 atoms, 324 k-points, spin-polarised): 37 s on 16 vCPUs (AMD EPYC)."]}}